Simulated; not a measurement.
{"formula": "HfNbAl", "space_group": "Imma", "property": "relaxed structure and formation energy", "method": {"name": "r²SCAN", "program": "dft", "known_error": "On alloys and other crystals with few anions or none in our tests, it missed measured formation enthalpies by 0.05 eV per atom and volumes by 1.5% on average. Its competing phases and elements may have used any of our builds. Put on one zero, their energies agreed within 0.13 meV per atom in nine of ten, but about one magnetic run in fifty ended in another state."}, "notes": ["A learned potential took the relaxation's first steps, and DFT finished it. No distortion of lower symmetry was looked for, except any that an order of spins or orbitals brings, so the crystal may be unstable against one.", "The values with spin–orbit coupling rest on a further run, with no atom moved. All the others leave it out.", "The hull is built from a list of measured and predicted phases of these elements, in the same method. Most of those were relaxed by a learned potential and then loosely by DFT, which in a few left the potential's cell as it was.", "In our tests the cohesive energies of 22 transition metals missed by 0.4 eV per atom on average, and a compound carries its elements' errors in proportion.", "The states at the Fermi level are averaged over about 0.1 eV.", "The formation energy is relative to hcp Hf, bcc Nb and fcc Al.", "Our list of phases has no other structure of this formula, so none was compared."], "structure": {"cell": {"a": 5.291, "b": 5.389, "c": 7.922}, "sites": [["Hf", "4e", 0, 0.25, 0.6213], ["Nb", "4c", 0.25, 0.25, 0.25], ["Al", "4a", 0, 0, 0]], "relaxed_in": "r²SCAN", "before_relaxation": {"source": "a calculated one from the Alexandria database", "space_group": "Imma", "cell": {"a": 5.325, "b": 5.407, "c": 7.909}, "sites": [["Hf", "4e", 0, 0.25, 0.6223], ["Nb", "4c", 0.25, 0.25, 0.25], ["Al", "4a", 0, 0, 0]]}}, "values": {"formation_energy_eV_per_atom": -0.301, "energy_above_hull_meV_per_atom": 59, "cohesive_energy_eV_per_atom": 5.76, "band_gap_eV": 0.0, "states_at_fermi_level_per_eV_per_atom": 0.89, "unenhanced_sommerfeld_coefficient_mJ_per_K2_per_mol_of_atoms": 2.11, "density_g_per_cm3": 8.77, "volume_Å3_per_atom": 18.82, "magnetic_order": "none", "formation_energy_with_spin_orbit_eV_per_atom": -0.303, "band_gap_with_spin_orbit_eV": 0.0, "states_at_fermi_level_with_spin_orbit_per_eV_per_atom": 0.89, "dimensions_of_bonding": 3, "is_polar": false, "nearest_neighbours_Å": {"Nb–Nb": 2.65, "Al–Al": 2.69, "Hf–Al": 3.12}, "neighbours": {"Hf": "6 Al (4 at 3.12 and 2 at 3.29 Å), 6 Nb (4 at 3.17 and 2 at 3.23 Å) and 4 Hf (2 at 3.31 and 2 at 3.34 Å)", "Nb": "2 Nb at 2.65 Å, 4 Al at 2.74 Å and 6 Hf (4 at 3.17 and 2 at 3.23 Å) [icosahedron]", "Al": "2 Al at 2.69 Å, 4 Nb at 2.74 Å and 6 Hf (4 at 3.12 and 2 at 3.29 Å) [icosahedron]"}, "lowest_mixture_of_other_formulas": [{"formula": "Hf2Nb2Al3", "space_group": "P6/mmm", "share_of_atoms": 0.778, "formation_energy_eV_per_atom": -0.462, "structure_is_by_analogy": true}, {"formula": "Hf", "share_of_atoms": 0.111}, {"formula": "Nb", "share_of_atoms": 0.111}], "energy_above_that_mixture_meV_per_atom": 59}, "notes_on_the_results": {"notes": ["No lower state came from starting with parallel or opposed spins. The first, coarse run had moments, which died in the relaxation."]}, "run_times": {"relaxation_and_ground_state": ["The learned potential PET-MAD, first guess at the structure, which DFT may not use (6 atoms): 15 s on 4 vCPUs (Intel Xeon).", "r²SCAN single point, 15 runs: from 7 s (6 atoms, 300 k-points, light settings) to 26 s (12 atoms, 150 k-points, spin-polarised, light settings) on 4 vCPUs (AMD EPYC), summing to 3.8 min.", "r²SCAN single point, 3 runs (12 atoms, 160 k-points, spin-polarised, light settings): 10 to 15 s each on 16 vCPUs (AMD EPYC), summing to 39 s.", "r²SCAN relaxation, 3 runs (6 atoms): from 11 s (784 k-points, 4 steps) to 16 s (7×7×7 k-mesh, spin-polarised, 6 steps) on 16 vCPUs (AMD EPYC), summing to 42 s.", "r²SCAN single point with band energies (6 atoms, 384 k-points, bands at 322 k-points): 9 s on 16 vCPUs (AMD EPYC).", "r²SCAN single point with density of states (6 atoms, 6×6×6 k-mesh, 12×12×12 k-mesh for the density of states): 11 s on 4 vCPUs (AMD EPYC).", "r²SCAN+SOC single point with density of states (6 atoms, 6×6×6 k-mesh, 12×12×12 k-mesh for the density of states): 20 s on 16 vCPUs (AMD EPYC).", "Together these used 46 vCPU-minutes."]}}